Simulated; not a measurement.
{"material": "amorphous Si₆₈Ca₂₆Mg₆ oxide", "nominal_atomic_percent": {"Ca": 9.7, "Mg": 2.24, "O": 62.69, "Si": 25.37}, "how_its_cells_were_made": "The learned potential PET-MAD-S 1.6 cooled 6 melts of about 100 atoms (starting temperature 3500 to 4200 K) at 77 to 93 K/ps, with its pressure corrected to DFT's, to 45% of their starting temperature, and then to 300 K in a few ps. VASP, in r²SCAN+rVV10 without spin, then relaxed each glass's atoms and volume at 0 K. Springs kept the hot anions from pairing. So fast a quench leaves more disorder than a real glass has, and the composition may really crystallise or unmix.", "cell": "Number 2 of 6. One cell's values scatter about the glass's.", "atoms_in_the_cell": {"Ca": 10, "Mg": 2, "O": 62, "Si": 25}, "structure": {"method": "A learned potential's quench, last relaxed in r²SCAN+rVV10 by our DFT code.", "cubic_cell_side_angstrom": 11.343, "positions_angstrom": {"Ca": [[3.36, 9.0, 7.15], [4.93, 5.57, 2.46], [3.13, 8.88, 1.54], [9.62, 10.59, 8.11], [3.7, 1.01, 9.43], [0.13, 7.66, 7.18], [7.03, 1.29, 6.63], [0.94, 9.14, 4.25], [4.16, 4.31, 8.22], [4.21, 0.01, 4.43]], "Mg": [[5.6, 3.17, 0.97], [1.46, 10.12, 9.76]], "O": [[5.8, 1.52, 4.63], [1.83, 3.74, 6.16], [1.93, 7.55, 5.99], [6.82, 2.3, 2.14], [0.48, 5.91, 1.76], [4.92, 7.56, 1.55], [2.25, 10.62, 5.55], [6.32, 9.47, 10.95], [0.49, 1.22, 0.88], [4.0, 3.64, 1.86], [2.83, 1.24, 2.05], [7.72, 3.18, 5.31], [8.89, 9.67, 0.25], [10.55, 3.58, 1.27], [1.69, 8.28, 9.01], [10.06, 4.67, 6.12], [6.55, 5.7, 5.87], [8.2, 1.26, 3.68], [0.11, 10.04, 6.87], [6.74, 8.25, 6.28], [6.22, 4.36, 9.43], [10.28, 2.25, 10.34], [7.15, 11.23, 1.4], [4.47, 3.95, 6.15], [10.16, 5.99, 8.27], [7.23, 8.72, 2.02], [8.55, 5.59, 4.27], [0.88, 1.32, 6.83], [6.09, 7.29, 3.83], [5.68, 2.03, 8.26], [9.6, 7.99, 9.72], [2.58, 2.63, 8.46], [10.68, 7.08, 5.09], [3.15, 2.68, 4.18], [5.08, 10.35, 6.37], [5.51, 8.98, 8.48], [2.3, 10.9, 8.17], [4.89, 9.7, 3.04], [8.99, 3.79, 8.5], [6.26, 4.98, 0.61], [10.9, 4.67, 3.75], [2.65, 7.8, 3.53], [6.14, 6.94, 10.04], [3.92, 8.42, 10.38], [1.46, 10.36, 2.29], [0.16, 3.61, 8.06], [6.37, 4.13, 3.65], [10.9, 10.19, 10.03], [3.31, 6.15, 9.05], [1.47, 3.52, 2.38], [11.1, 8.22, 0.56], [7.55, 10.47, 7.41], [4.36, 7.28, 5.71], [7.68, 2.29, 10.16], [8.35, 5.7, 10.38], [2.42, 11.0, 11.25], [9.27, 1.3, 1.22], [2.02, 7.05, 11.34], [10.98, 5.94, 10.66], [5.1, 2.29, 10.71], [3.02, 5.37, 4.44], [9.04, 1.28, 8.11]], "Si": [[2.73, 7.35, 9.86], [6.28, 9.59, 7.11], [7.38, 9.76, 0.81], [1.4, 2.78, 7.4], [0.47, 6.76, 0.41], [10.1, 5.63, 4.78], [9.68, 6.36, 9.79], [6.21, 2.68, 9.61], [2.93, 6.96, 4.87], [3.19, 3.91, 5.27], [5.96, 7.14, 5.44], [5.52, 8.41, 10.01], [6.89, 2.43, 3.91], [5.75, 8.41, 2.64], [7.33, 4.7, 4.85], [6.73, 5.5, 10.53], [9.06, 2.34, 9.27], [1.36, 11.1, 6.82], [10.52, 2.1, 0.6], [0.16, 4.41, 2.3], [2.88, 2.78, 2.57], [7.94, 1.11, 2.08], [10.2, 4.44, 7.67], [10.16, 9.06, 10.86], [1.74, 0.24, 1.29]]}}, "density": {"method": "The volume that VASP's r²SCAN+rVV10 gave after the learned potential's quench.", "known_error": "It was 4% from the measured density (root mean square) in 45 oxide glasses and dense films.", "g_per_cm3": 2.44}, "thermal_conductivity": {"method": "Calculated by the harmonic theory of Allen and Feldman, in r²SCAN+rVV10 without spin, by our plane-wave PAW DFT code. That relaxed the cell's atoms again at its volume, to 0.003 eV/Å, and found its force constants by perturbation theory, at 500 eV and Γ. They were interpolated to 4×4×4 wavevectors, with the long-ranged forces of the Born charges. A mode's diffusivity sums its couplings to the others by the heat flux, and we gave that sum's delta function a Gaussian's standard deviation of 1.4 meV, which is four spacings of the lower half of the modes. The modes have Bose–Einstein statistics, and the structure is frozen at every temperature. Anharmonicity, the long free paths of sound waves, any electrons' heat and a film's interfaces are left out.", "known_error": "It usually reads low, and it failed its check on films. For about 55 bulk oxide glasses at room temperature, it gave a median 0.8 of the measured value, and 0.65 to 1.1 for eight in ten. About a quarter of those were measured as diffusivities, which we multiplied by our own heat capacities. For 19 oxide and nitride films the median was 0.8 too, but that range was 0.5 to 1.6, and it predicted the changes between one laboratory's films no better than assuming none. In–Zn and In–Ga–Zn oxides read 0.45 to 0.75, and no oxide of Hf or Zr could be checked. Other temperatures are nearly unchecked, and the cold values can be much lower still, as Si₃N₄'s was at 100 K.", "cautions": ["Some of these results are doubtful; see the notes after them."], "at_300_k_w_per_m_k": 0.843, "along_x_y_and_z_at_300_k_w_per_m_k": [0.845, 0.883, 0.801], "by_temperature_w_per_m_k": {"100 K": 0.453, "150 K": 0.611, "200 K": 0.716, "250 K": 0.789, "300 K": 0.843, "400 K": 0.915, "500 K": 0.96, "600 K": 0.989}, "notes_on_the_results": {"cautions": ["In this cell, some interpolated modes away from Γ are imaginary, and are left out."]}}, "dielectric_response": {"method": "Perturbation theory in r²SCAN+rVV10 by our DFT code, on a shifted 2×2×2 mesh, with the ions' part from the harmonic modes at Γ. One soft mode can dominate that part in a cell.", "known_error": "These weren't themselves checked against measurements. In 356 oxide cells both constants were a median 2% above those of a method in VASP, whose static constant erred by about 25% against measured oxides. That one was 1.6 to 1.8 times too high for five of nine films with much La or Zr, and only 0.4 to 0.6 of the four highest measured constants, those of Nb₂O₅, SrTa₂O₆, LaLuO₃ and a bismuth borate.", "electronic_dielectric_constant": 2.36, "static_dielectric_constant": 6.02, "mean_born_charges_e": {"Ca": 2.29, "Mg": 1.9, "O": -1.69, "Si": 3.13}}, "run_times": ["r²SCAN+rVV10 relaxation, perturbation theory with a field and Allen–Feldman sums in our DFT code (99 atoms): 499 s on 16 vCPUs (AMD EPYC)."]}